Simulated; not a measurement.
{"material": "amorphous Si₀.₇Be₀.₃O₁.₇ on monolayer MoS₂", "family": "amorphous insulators on monolayer channels", "design": {"channel": "MoS2", "host": "Si", "guest": "Be", "share": 0.3, "nitrogen": 0}, "what": "one cell of amorphous Si₀.₇Be₀.₃O₁.₇", "formula": "Be14O78Si32", "method": "Quenched from the melt with the learned potential PET-MAD, which also gave the vibrations, and relaxed with its cell in r²SCAN (our DFT code). The gap with vibrations is from one snapshot, so its difference from the gap at rest is noisy. A gap is at Γ. It passes over one filled level for every 20 anions, and up to as many empty ones that are spread over fewer than ten atoms. The optical permittivity is from r²SCAN in VASP.", "check_against_measurements": {"summary": "This method failed its check, against 20 barriers for holes by photoemission on MoS₂ and WS₂ of one or more layers. A change of insulator was 1.31 eV off (root mean square), where 0.5 was allowed and predicting no change gives 1.28. The values were 1.0 eV off, and the worst, one each of TiO₂ and ZnO, 2.5 eV. Three changes of channel on silica were 0.95 eV off, against 0.57. Six conduction edges by internal photoemission were from 0.4 eV too low to 1.4 eV too high. These figures are from before hydrogen was tethered to the anions in the melt. The channel's gap, which the barrier for electrons subtracts, is unchecked, as are the density, the permittivity and the bonds.", "properties": {}}, "caveats": ["By our own rule, a cell is partly crystallised if its cations' strongest Bragg peak is over half a perfect crystal's. Glassy ones have 0.15 to 0.4 of it, and some lie between.", "The hybrid's gaps of these glasses can miss those of real films by about 2 eV either way. Silica's is 9.9 eV against a measured 8.9 (Afanas'ev and Stesmans, 2000)."], "quench_ps": 13.8, "partly_crystallised": false, "density_g_cm3": 2.338, "optical_permittivity_zz": 2.277, "gap_ev": {"r2scan": 5.628, "hse06": 6.769, "dielectric_dependent_pbe0": 9.468, "dielectric_dependent_pbe0_with_vibrations": 9.108}, "cations": {"Be": {"anions_around": 3.357, "median_bond_angstrom": 1.595}, "Si": {"anions_around": 4.062, "median_bond_angstrom": 1.619}}, "largest_force_left_ev_angstrom": 0.044, "structure_from_learned_potential": {"lattice_angstrom": [[11.708, 0.0, 0.0], [0.0, 11.708, 0.0], [0.0, 0.0, 11.708]], "sites_fractional": [["Si", 0.8606, 0.5916, 0.973], ["O", 0.6955, 0.5165, 0.2651], ["O", 0.981, 0.9768, 0.7876], ["O", 0.3988, 0.0806, 0.2894], ["Si", 0.2727, 0.3544, 0.7704], ["Be", 0.5663, 0.5011, 0.2413], ["O", 0.1354, 0.8101, 0.8154], ["Si", 0.7566, 0.4904, 0.3861], ["Si", 0.6336, 0.2254, 0.11], ["Si", 0.0869, 0.9832, 0.4017], ["Si", 0.1947, 0.0925, 0.036], ["O", 0.0485, 0.4093, 0.4195], ["O", 0.0798, 0.6282, 0.4594], ["O", 0.2235, 0.4201, 0.8806], ["O", 0.2671, 0.4378, 0.3787], ["Si", 0.6341, 0.8602, 0.2313], ["Si", 0.8653, 0.8255, 0.3256], ["O", 0.1806, 0.0742, 0.6466], ["Be", 0.8611, 0.0316, 0.8253], ["Si", 0.3666, 0.5353, 0.3762], ["O", 0.7196, 0.8027, 0.3322], ["Si", 0.2941, 0.9958, 0.2695], ["O", 0.2288, 0.028, 0.1532], ["O", 0.9324, 0.2339, 0.2236], ["O", 0.3816, 0.0355, 0.7879], ["O", 0.0639, 0.5641, 0.2522], ["O", 0.0965, 0.1857, 0.07], ["O", 0.8785, 0.3652, 0.7095], ["O", 0.9828, 0.8392, 0.9791], ["O", 0.9994, 0.1764, 0.633], ["O", 0.3348, 0.8645, 0.2515], ["O", 0.5667, 0.912, 0.4773], ["O", 0.3844, 0.272, 0.8001], ["Si", 0.0627, 0.5269, 0.1214], ["O", 0.3904, 0.828, 0.8905], ["O", 0.7701, 0.2193, 0.5778], ["O", 0.2207, 0.0139, 0.3848], ["O", 0.6112, 0.2556, 0.7476], ["O", 0.8811, 0.5478, 0.3797], ["Be", 0.5153, 0.3143, 0.8039], ["Si", 0.0538, 0.2714, 0.1684], ["O", 0.5671, 0.1304, 0.4365], ["O", 0.7331, 0.3136, 0.1525], ["Si", 0.0624, 0.9073, 0.8826], ["Si", 0.3518, 0.5625, 0.6409], ["Si", 0.8347, 0.4846, 0.7524], ["O", 0.0921, 0.8444, 0.3727], ["Be", 0.3061, 0.0244, 0.6469], ["Be", 0.6653, 0.8367, 0.4577], ["Si", 0.4197, 0.7052, 0.947], ["O", 0.0272, 0.3955, 0.1084], ["O", 0.3425, 0.6457, 0.2917], ["O", 0.8637, 0.0421, 0.1413], ["O", 0.702, 0.8819, 0.1116], ["O", 0.6409, 0.6628, 0.7066], ["Be", 0.0372, 0.0368, 0.6417], ["O", 0.6904, 0.5531, 0.4929], ["O", 0.3734, 0.5841, 0.5067], ["Si", 0.5772, 0.5616, 0.8005], ["Be", 0.3572, 0.1453, 0.8582], ["O", 0.1385, 0.9971, 0.9506], ["O", 0.3977, 0.7197, 0.0822], ["O", 0.024, 0.9885, 0.522], ["O", 0.2636, 0.6601, 0.6875], ["Be", 0.7151, 0.455, 0.1353], ["Be", 0.7602, 0.2309, 0.4475], ["O", 0.0285, 0.0669, 0.3072], ["Si", 0.7598, 0.0012, 0.0622], ["Si", 0.1975, 0.7801, 0.6946], ["O", 0.7077, 0.7726, 0.5636], ["O", 0.5203, 0.4371, 0.8757], ["O", 0.3, 0.8771, 0.6819], ["O", 0.5476, 0.2802, 0.0161], ["Si", 0.5039, 0.4117, 0.0134], ["O", 0.1808, 0.2546, 0.4981], ["Si", 0.6938, 0.1671, 0.6861], ["O", 0.5635, 0.2055, 0.2259], ["Si", 0.046, 0.7613, 0.4738], ["Be", 0.6116, 0.7871, 0.6667], ["O", 0.7001, 0.4904, 0.7941], ["Si", 0.5319, 0.1004, 0.3067], ["O", 0.4706, 0.5557, 0.7082], ["O", 0.9106, 0.5335, 0.8583], ["O", 0.7903, 0.1586, 0.337], ["Si", 0.017, 0.5364, 0.379], ["O", 0.7919, 0.5072, 0.0491], ["Be", 0.8515, 0.8329, 0.9436], ["Be", 0.9667, 0.7575, 0.0916], ["O", 0.9083, 0.7675, 0.4458], ["Be", 0.8849, 0.244, 0.6625], ["O", 0.624, 0.0585, 0.639], ["Si", 0.7292, 0.637, 0.597], ["O", 0.673, 0.107, 0.0499], ["O", 0.1, 0.7905, 0.5983], ["O", 0.8064, 0.7156, 0.9498], ["O", 0.8052, 0.1303, 0.7636], ["Si", 0.8928, 0.0813, 0.2749], ["O", 0.3255, 0.6119, 0.9086], ["O", 0.535, 0.766, 0.2375], ["Si", 0.3976, 0.7482, 0.2173], ["O", 0.8043, 0.961, 0.9332], ["O", 0.5421, 0.6536, 0.9042], ["O", 0.403, 0.0466, 0.5656], ["O", 0.4823, 0.4813, 0.3318], ["Si", 0.2757, 0.503, 0.9759], ["O", 0.8442, 0.5855, 0.6507], ["O", 0.7715, 0.3523, 0.3866], ["O", 0.3722, 0.4329, 0.0455], ["Be", 0.8079, 0.2778, 0.2654], ["O", 0.2986, 0.1499, 0.9709], ["O", 0.8554, 0.96, 0.341], ["Si", 0.1355, 0.2041, 0.619], ["O", 0.9163, 0.7815, 0.2072], ["O", 0.1859, 0.5486, 0.0677], ["O", 0.1517, 0.2835, 0.2673], ["O", 0.5761, 0.4789, 0.1087], ["Si", 0.534, 0.0328, 0.5357], ["O", 0.1696, 0.2764, 0.7294], ["Si", 0.4095, 0.9008, 0.7748], ["Si", 0.1675, 0.3432, 0.3916], ["O", 0.5258, 0.8628, 0.7177], ["O", 0.9802, 0.6228, 0.0546], ["O", 0.5968, 0.9873, 0.2614], ["O", 0.296, 0.4383, 0.6635]]}, "structure_after_r2scan": {"lattice_angstrom": [[11.983, 0.304, 0.174], [0.304, 11.793, -0.01], [0.174, -0.01, 11.434]], "sites_fractional": [["Si", 0.8607, 0.5951, 0.973], ["O", 0.6853, 0.5159, 0.2677], ["O", 0.9894, 0.9834, 0.7864], ["O", 0.3935, 0.0895, 0.2865], ["Si", 0.275, 0.3504, 0.7741], ["Be", 0.562, 0.4918, 0.2431], ["O", 0.1412, 0.8121, 0.8148], ["Si", 0.7535, 0.4933, 0.3855], ["Si", 0.6357, 0.2277, 0.1105], ["Si", 0.0878, 0.9845, 0.4005], ["Si", 0.1975, 0.086, 0.0385], ["O", 0.0426, 0.4181, 0.4265], ["O", 0.0685, 0.6322, 0.4597], ["O", 0.2295, 0.4195, 0.8887], ["O", 0.2575, 0.4452, 0.3731], ["Si", 0.6384, 0.8624, 0.2296], ["Si", 0.8665, 0.8323, 0.3238], ["O", 0.1822, 0.0772, 0.6444], ["Be", 0.8661, 0.0321, 0.8202], ["Si", 0.3642, 0.5278, 0.3719], ["O", 0.7256, 0.8081, 0.332], ["Si", 0.2993, 0.9983, 0.2746], ["O", 0.2348, 0.017, 0.1541], ["O", 0.9331, 0.2376, 0.2179], ["O", 0.3694, 0.0295, 0.7859], ["O", 0.0472, 0.5646, 0.2515], ["O", 0.1009, 0.1826, 0.0729], ["O", 0.8702, 0.3553, 0.7137], ["O", 0.9851, 0.8409, 0.9758], ["O", 0.0038, 0.1811, 0.638], ["O", 0.3518, 0.8687, 0.271], ["O", 0.5714, 0.9097, 0.4795], ["O", 0.3855, 0.265, 0.8022], ["Si", 0.0583, 0.526, 0.1188], ["O", 0.3804, 0.8217, 0.8866], ["O", 0.7702, 0.2168, 0.5722], ["O", 0.217, 0.0178, 0.3878], ["O", 0.6105, 0.254, 0.7456], ["O", 0.8696, 0.5574, 0.3849], ["Be", 0.5112, 0.3092, 0.8045], ["Si", 0.0534, 0.2743, 0.1672], ["O", 0.559, 0.1278, 0.4362], ["O", 0.7299, 0.3161, 0.1474], ["Si", 0.0669, 0.9106, 0.8834], ["Si", 0.3544, 0.556, 0.6423], ["Si", 0.8269, 0.4759, 0.7563], ["O", 0.0971, 0.8467, 0.3688], ["Be", 0.3061, 0.0258, 0.6457], ["Be", 0.6702, 0.8335, 0.4607], ["Si", 0.4134, 0.7034, 0.9504], ["O", 0.0279, 0.3966, 0.1016], ["O", 0.359, 0.6462, 0.294], ["O", 0.8713, 0.0457, 0.1311], ["O", 0.7148, 0.887, 0.1122], ["O", 0.6331, 0.6577, 0.7098], ["Be", 0.043, 0.0419, 0.6448], ["O", 0.6814, 0.5488, 0.4971], ["O", 0.3727, 0.5737, 0.5047], ["Si", 0.5713, 0.5558, 0.8011], ["Be", 0.3557, 0.1405, 0.8574], ["O", 0.1401, 0.9943, 0.9539], ["O", 0.3982, 0.729, 0.0873], ["O", 0.025, 0.9903, 0.5251], ["O", 0.2674, 0.6571, 0.6901], ["Be", 0.7108, 0.4598, 0.1317], ["Be", 0.7693, 0.2375, 0.4418], ["O", 0.0257, 0.0652, 0.3042], ["Si", 0.7677, 0.0035, 0.0596], ["Si", 0.2034, 0.7798, 0.6905], ["O", 0.7092, 0.7659, 0.5673], ["O", 0.5127, 0.4335, 0.8737], ["O", 0.3022, 0.8725, 0.6741], ["O", 0.5489, 0.2802, 0.016], ["Si", 0.5021, 0.4111, 0.0156], ["O", 0.1795, 0.2639, 0.5006], ["Si", 0.6938, 0.1643, 0.6803], ["O", 0.5633, 0.2073, 0.2274], ["Si", 0.047, 0.768, 0.4724], ["Be", 0.6105, 0.7837, 0.6713], ["O", 0.6948, 0.4856, 0.8016], ["Si", 0.5241, 0.1028, 0.3047], ["O", 0.4722, 0.5514, 0.7042], ["O", 0.903, 0.5235, 0.8588], ["O", 0.79, 0.164, 0.3287], ["Si", 0.0042, 0.5432, 0.3835], ["O", 0.7919, 0.5233, 0.0606], ["Be", 0.8592, 0.8346, 0.9363], ["Be", 0.9705, 0.7566, 0.0864], ["O", 0.912, 0.7828, 0.4482], ["Be", 0.8809, 0.2352, 0.6666], ["O", 0.6262, 0.0577, 0.6377], ["Si", 0.7238, 0.63, 0.5998], ["O", 0.6799, 0.1099, 0.0488], ["O", 0.1081, 0.7908, 0.5948], ["O", 0.8142, 0.721, 0.9412], ["O", 0.8066, 0.1278, 0.7556], ["Si", 0.8948, 0.0833, 0.2683], ["O", 0.3235, 0.6114, 0.9185], ["O", 0.5471, 0.7666, 0.2321], ["Si", 0.411, 0.7519, 0.2247], ["O", 0.8096, 0.962, 0.9257], ["O", 0.5343, 0.6468, 0.908], ["O", 0.4055, 0.0451, 0.5671], ["O", 0.4736, 0.4587, 0.3256], ["Si", 0.2773, 0.5023, 0.9841], ["O", 0.836, 0.5738, 0.6509], ["O", 0.7808, 0.3573, 0.3828], ["O", 0.3735, 0.4335, 0.0558], ["Be", 0.8092, 0.2815, 0.2568], ["O", 0.2987, 0.143, 0.9738], ["O", 0.853, 0.9661, 0.3346], ["Si", 0.1356, 0.2085, 0.6227], ["O", 0.9214, 0.7824, 0.2053], ["O", 0.1835, 0.5467, 0.077], ["O", 0.145, 0.2898, 0.2684], ["O", 0.5751, 0.4796, 0.1051], ["Si", 0.5352, 0.0311, 0.5376], ["O", 0.1739, 0.2779, 0.7344], ["Si", 0.4032, 0.8957, 0.7712], ["Si", 0.1624, 0.3527, 0.3926], ["O", 0.524, 0.8639, 0.7189], ["O", 0.9809, 0.6219, 0.0455], ["O", 0.5875, 0.987, 0.2561], ["O", 0.3024, 0.4345, 0.6679]]}, "run_times": ["r²SCAN and HSE06 on the channel in our DFT code, 2 runs (3 to 12 atoms): 8 to 30 s each on 16 vCPUs (AMD EPYC, Intel Xeon).", "melt, quench and vibrations of the glass with PET-MAD, 6 runs (124 atoms): 3,229 to 3,577 s each on 4 vCPUs (AMD EPYC).", "r²SCAN relaxation of the glass in our DFT code, 6 runs (124 atoms): 152 to 653 s each on 16 vCPUs (AMD EPYC).", "levels of the glass in our DFT code, once with HSE06 and twice with dielectric-dependent PBE0, 6 runs (124 atoms): 196 to 462 s each on 16 vCPUs (AMD EPYC, Intel Xeon).", "melt and quench of the film with PET-MAD, 16 runs (147 atoms): 2,085 to 3,299 s each on 4 vCPUs (AMD EPYC).", "relaxation of the sheet on the film with PET-MAD and D3, 16 runs (183 atoms): 360 to 866 s each on 4 vCPUs (AMD EPYC).", "r²SCAN+rVV10 relaxation of the stack in our DFT code, 16 runs (183 atoms): 58 to 315 s each on 16 vCPUs (AMD EPYC, Intel Xeon)."]}